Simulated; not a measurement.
{"formula": "Na2GaAlTe4", "space_group": "I-4", "property": "band gap", "method": {"name": "HSE06, without phonons or spin–orbit coupling, but for the values that name the coupling", "program": "dft", "known_error": "In our tests on 150 semiconductors to which it gave 1 to 4 eV, HSE06 missed the measured gap by 0.3 eV on average, and was up to about 1 eV too narrow in ionic ones."}, "notes": ["The change that spin–orbit coupling makes to the gap is from HSE06 made self-consistent with it.", "In our tests on 16 gaps under 4 eV, HSE06 with the coupling was 0.2 eV narrower than measured on average, and it can be 1 eV narrower in an ionic crystal.", "Coordinates of k are in the reciprocal axes of the conventional cell."], "structure": {"cell": {"a": 7.18, "c": 10.204}, "sites": [["Na", "2a", 0, 0, 0], ["Na", "2c", 0, 0.5, 0.25], ["Ga", "2b", 0, 0, 0.5], ["Al", "2d", 0, 0.5, 0.75], ["Te", "8g", 0.196, 0.2487, 0.627]], "relaxed_in": "r²SCAN+rVV10", "starting_structure": "a calculated one from the Alexandria database"}, "values": {"band_gap_eV": 2.56, "gap_type": "indirect", "valence_top_at": "Γ", "conduction_bottom_at": "zone-boundary point k = (0, 0, 1)", "least_direct_gap_eV": 2.66, "least_direct_gap_at": "Γ", "band_gap_with_spin_orbit_eV": 2.39, "least_direct_gap_with_spin_orbit_eV": 2.49}, "ground_state": {"method": "r²SCAN+rVV10", "program": "dft", "energy_above_hull_meV_per_atom": 15, "band_gap_eV": 2.07, "band_gap_with_spin_orbit_eV": 1.93, "magnetic_order": "none"}, "run_times": {"this_property": ["HSE06 single point with band energies, 2 runs (8 atoms, bands at 1 k-point): 7 s (16 k-points) and 31 s (4×4×4 k-mesh) on 16 vCPUs.", "HSE06+SOC single point with band energies (8 atoms, 16 k-points, bands at 1 k-point): 51 s on 16 vCPUs (Intel Xeon).", "Together these used 24 vCPU-minutes."]}}